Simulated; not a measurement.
{"formula": "RbK2VF5", "space_group": "Immm", "property": "electric field gradients and quadrupole couplings", "method": {"name": "r²SCAN+U (U = 1 eV on V)", "program": "dft", "known_error": "In our tests on 74 crystals, none a known magnet or with a U, 83 quadrupole couplings lay typically 10% from the measured ones, but small ones can be far off, and in four salts with nearly degenerate d orbitals Fe's Mössbauer splittings were mostly 1.6 to 3 times too large."}, "notes": ["The gradients are for atoms at rest. Vzz is the tensor's principal value of largest size. A coupling is the size of eQVzz/h, for the isotope's tabulated quadrupole moment Q (Stone, IAEA, INDC(NDS)-0833, 2021). A site's number counts its element's sites in the structure's order.", "The gradients are those of the magnetic state, whose order, uneven filling of the orbitals or slight distortion can give a site a gradient or an asymmetry that the structure's symmetry forbids. Where it makes a site's atoms differ, the largest is given. An NQR line leaves out the hyperfine field of that order, which would split it.", "The remaining notes are on the crystal's structure and ground state.", "In our tests on five chlorides and bromides, the gap in r²SCAN with a U was up to 1.5 eV too narrow. We have tested no fluoride, whose gap may be several eV too narrow.", "r²SCAN+U can choose the wrong magnetic order, or give one to a crystal that really has none."], "structure": {"cell": {"a": 4.107, "b": 6.143, "c": 12.316}, "sites": [["Rb", "2a", 0, 0, 0], ["K", "4j", 0.5, 0, 0.2866], ["V", "2c", 0.5, 0.5, 0], ["F", "2d", 0.5, 0, 0.5], ["F", "8l", 0, 0.2335, 0.3761]], "relaxed_in": "r²SCAN+U (U = 1 eV on V)", "starting_structure": "a calculated one from the Alexandria database"}, "values": {"sites": {"Rb": {"Vzz_1e21_V_per_m2": 5.22, "asymmetry": 0.16, "isotope": "87Rb", "quadrupole_coupling_size_MHz": 16.8, "highest_NQR_line_MHz": 8.46}, "K": {"Vzz_1e21_V_per_m2": -2.17, "asymmetry": 0.21, "isotope": "39K", "quadrupole_coupling_size_MHz": 3.17, "highest_NQR_line_MHz": 1.6}, "V": {"Vzz_1e21_V_per_m2": -0.25, "asymmetry": 0.12, "Vzz_axis": "along c", "isotope": "51V", "quadrupole_coupling_size_MHz": 0.312, "highest_NQR_line_MHz": 0.067}, "F1": {"Vzz_1e21_V_per_m2": 6.78, "asymmetry": 0.07}, "F2": {"Vzz_1e21_V_per_m2": 3.39, "asymmetry": 0.2}}}, "ground_state": {"method": "r²SCAN+U", "program": "dft", "energy_above_hull_meV_per_atom": 6, "magnetic_order": "antiferromagnetic"}, "notes_on_the_results": {"notes": ["By Löwdin's projections, V's d orbitals hold 3.53 electrons, and dxy + dx²−y² − (dxz + dyz)/2 − dz² is +0.03, with z along the axis of Vzz. These counts move charge from anions to cations, so they compare only between sites with like neighbours, and to about 0.03 electron. A positive imbalance makes Vzz more positive, but uneven p orbitals, which aren't counted, often outweigh it."]}, "run_times": {"this_property": ["r²SCAN+U single point with electric field gradients (18 atoms, 150 k-points, spin-polarised): 23 s on 16 vCPUs (Intel Xeon).", "r²SCAN+U single point (18 atoms, 150 k-points, spin-polarised): 26 s on 16 vCPUs (Intel Xeon).", "Together these used 13 vCPU-minutes."]}}